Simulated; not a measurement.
{"formula": "Ba2RhCuSb2", "space_group": "P-6m2", "property": "Mössbauer parameters", "of": {"nucleus": "121Sb"}, "method": {"name": "r²SCAN+rVV10", "program": "dft", "known_error": "In our tests its isomer shifts missed 16 measured ones by 0.5 mm/s on average, and its quadrupole couplings missed 83 measured ones of various elements, three of them Sb's, by 10% in the median."}, "notes": ["The parameters are for atoms at rest. Velocities are for the γ ray of 37.13 keV. The coupling is eQVzz, for the ground level's tabulated quadrupole moment Q of −543 mb (Stone, IAEA, INDC(NDS)-0833, 2021). A site's number counts its element's sites in the structure's order.", "The isomer shift is against InSb, from the density at the nucleus by a straight line that is fitted to the measured shifts of 16 sites. In our tests that line put InSb itself at +0.47 mm/s, and not at zero. How well it ranks similar crystals hasn't been tested.", "Spin–orbit coupling is left out, which can move the gradients at and beside Sb. In our tests it moved some heavy elements' by next to nothing, and Bi's in Bi₂Se₃ by over half."], "caution": "Some of these results are doubtful; see the notes after them.", "structure": {"cell": {"a": 4.503, "c": 9.841}, "sites": [["Ba", "2g", 0, 0, 0.2484], ["Rh", "1c", "1/3", "2/3", 0], ["Cu", "1f", "2/3", "1/3", 0.5], ["Sb", "1d", "1/3", "2/3", 0.5], ["Sb", "1e", "2/3", "1/3", 0]], "relaxed_in": "r²SCAN+rVV10", "starting_structure": "a calculated one from the Open Quantum Materials Database"}, "values": {"sites": {"Sb1": {"isomer_shift_mm_per_s": 1.6, "quadrupole_coupling_mm_per_s": 5.03, "Vzz_1e21_V_per_m2": -11.5, "asymmetry": 0, "Vzz_axis": "along c"}, "Sb2": {"isomer_shift_mm_per_s": 1.39, "quadrupole_coupling_mm_per_s": -1.91, "Vzz_1e21_V_per_m2": 4.36, "asymmetry": 0, "Vzz_axis": "along c"}}, "mean_isomer_shift_mm_per_s": 1.5}, "ground_state": {"method": "r²SCAN+rVV10", "program": "dft", "energy_above_hull_meV_per_atom": 83, "magnetic_order": "none"}, "notes_on_the_results": {"notes": ["At Sb2, a coarser mesh of k-points changes the quadrupole coupling by 0.32 mm/s.", "By Löwdin's projections, Sb1's valence shell holds 1.55 s and 4.04 p electrons, of which the p orbital along the axis of Vzz holds 1.41 electrons, and the two across it 1.31 each on average; Sb2's valence shell holds 1.50 s and 3.54 p electrons, of which the p orbital along the axis of Vzz holds 1.23 electrons, and the two across it 1.15 each on average. These counts move charge from anions to cations, so they compare only between sites with like neighbours, and to about 0.03 electron. In our tests an imbalance of under 0.2 electron followed the gradient poorly. In a few test crystals an s electron was worth about −19 mm/s of shift, and a p electron +1."]}, "run_times": {"this_property": ["r²SCAN+rVV10 single point with electric field gradients (6 atoms, 2,916 k-points): 23 s on 16 vCPUs (AMD EPYC).", "r²SCAN+rVV10 single point with electric field gradients (6 atoms, 1,372 k-points): 38 s on 4 vCPUs (AMD EPYC).", "r²SCAN+rVV10 single point (6 atoms, 726 k-points): 31 s on 4 vCPUs (AMD EPYC).", "Together these used 11 vCPU-minutes."]}}